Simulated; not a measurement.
{"formula": "YRhSn2", "space_group": "Cmcm", "property": "optical response and colour of a metal", "method": {"name": "r²SCAN", "program": "dft", "known_error": "In our tests on 21 metals, its reflectance near 633 nm missed the measured one by 4 percentage points in the median, but by 19 to 28 in copper, TiN and AuAl₂, and in an earlier test by 38 in VN."}, "notes": ["The spectrum is that of independent particles, without local fields or spin–orbit coupling. The free electrons' damping isn't calculated, but taken as 0.1 eV. The transitions between bands are smeared by 0.1 eV, and their lifetimes, which would smooth peaks and dips, are left out.", "A reflectance is a flat surface's at normal incidence, and the colour is that of its mirror reflection in daylight. They and ε are means over polarisations. The film is free-standing and has that mean ε, and the sunlight is AM1.5G. The sphere is far smaller than the wavelength, and a value for a range is a mean over photon energy. The dip is the lowest clear local minimum from 390 to 750 nm, and its place is only rough.", "The lowest plasmon is taken as the first energy at which ε₁ rises through zero with an ε₂ under 2, or under 5 if that zero is sharp. The strongest peak of energy loss can lie far higher. Over 8 eV ε₁ often grazes zero, so the plasmon can be many eV wide, and another zero could have counted. Its energy hasn't been tested against measurement."], "values": {"unscreened_plasma_energy_of_free_electrons_eV": 3.7, "least_unscreened_plasma_energy_over_polarisations_eV": 3.3, "polarisation_of_plasmon_and_onset": "along b", "lowest_plasmon_eV": 14.47, "interband_onset_eV": null, "reflectance_percent": {"450 nm": 44, "550 nm": 46, "633 nm": 51, "650 nm": 52}, "permittivity_at_633_nm": {"ε1": 1.7, "ε2": 19}, "dip_in_reflectance": {"wavelength_nm": 440, "reflectance_percent": 43}, "interband_ε2": {"0.5 eV": 26, "0.75 eV": 32, "1 eV": 21, "1.25 eV": 26, "1.5 eV": 22, "2 eV": 18, "3 eV": 14, "5 eV": 10}, "colour_CIELAB": {"L*": 74, "a*": 2, "b*": 4, "C*": 4}, "sunlight_absorbed_by_an_opaque_piece_percent": 48, "daylight_through_a_10_nm_film_percent": 28, "width_of_hyperbolic_range_eV": 0.0, "absorption_of_a_small_sphere_in_water_um2_per_um3": {"400 to 700 nm": 14, "700 to 1350 nm": 5.3}, "mean_interband_ε2_from_800_to_2500_nm": 25}, "structure": {"cell": {"a": 4.399, "b": 10.888, "c": 7.269}, "sites": [["Y", "4c", 0, 0.0714, 0.25], ["Rh", "4c", 0, 0.8006, 0.25], ["Sn", "8f", 0, 0.3592, 0.0421]], "relaxed_in": "r²SCAN", "starting_structure": "a calculated one from the Alexandria database"}, "ground_state": {"method": "r²SCAN", "program": "dft", "energy_above_hull_meV_per_atom": 5, "magnetic_order": "none"}, "notes_on_the_results": {"notes": ["The free electrons' plasma energy is 3.70 eV (3.8 along a, 3.9 along b and 3.3 along c). The plasmon is given for light polarised along b, where the crystal conducts best. That polarisation's ε₁ first rises through zero at 0.70 eV, but with an ε₂ of 34 that is too damped to count as a plasmon. The lowest zero that is sharp, or has little loss, is the plasmon at 14.47 eV.", "Up to 8 eV, the mean ε₂ of the transitions between bands has a local peak of 26 at 1.3 eV. For light polarised along b, the ε₂ of the transitions between bands is already over 1 at 0.3 eV, the lowest energy that is looked at, so no onset is given. A clear window, in which it stays under 1 just above the plasmon, is looked for only where the plasmon lies under 5 eV.", "At 633 nm, by axis, ε is 5.8 + 19i along a, −2.5 + 19i along b and 1.9 + 18i along c. Depending on the polarisation, it reflects 49% along a, 55% along b and 50% along c, a contrast of 6 points.", "The absorption of a small sphere of it in water has no strong, clear peak between 0.5 and 5 eV, but rises to 49 μm² per μm³ by 5 eV. The sphere's plasmon needs ε₁ near −3.5 and a small ε₂.", "From 3.55 eV to 4.71 eV, ε₁ is negative for one polarisation and positive for another, and that is the widest of several such stretches. But to count as hyperbolic it has to be larger in size than ε₂ in both, and no such range is 0.05 eV wide. Within that stretch it comes nearest at 3.85 eV, where ε is 2.7 + 15i along a, 2.4 + 15i along b and −2.6 + 15i along c."]}, "run_times": {"this_property": ["r²SCAN single point with independent-particle optics (8 atoms, 320 k-points, 80-point k-mesh for the optics, 127 bands, k·p interpolation between the k-points): 85 s on 4 vCPUs (AMD EPYC)."]}}